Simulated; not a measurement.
{"formula": "Y2CuO4", "space_group": "I4/mmm", "property": "Bader charges", "method": {"name": "r²SCAN+U (U = 3 eV on Cu), with Bader's analysis of the density", "program": "our DFT code", "known_error": "In our tests on over 100 crystals, our DFT code's and VASP's mean charges of an element differed by 0.01 e in the median, and by about 0.3 e at most, in perchlorates, where our DFT code's match a calculation with all the electrons."}, "notes": ["Sites are numbered by element in the order of the structure's list, and are given only where an element's atoms differ by 0.05 e or more.", "A Bader charge is not an oxidation state: in a salt it's usually smaller, and in an alloy it also counts how the atoms share the space.", "Our own script averages the atoms' charges, and gives any maximum of the density on a bond between two like atoms of a non-metal or metalloid to those atoms.", "The remaining notes are on the crystal's structure and ground state.", "In our tests on ten oxides and oxychlorides of divalent Cu, the gap in r²SCAN with a U missed measured ones by 0.4 eV on average, and was from 1.0 too narrow to 0.4 too wide.", "r²SCAN+U can choose the wrong magnetic order, or give one to a crystal that really has none."], "caution": "The crystal's structure or ground state is in some doubt; see the notes after the results.", "structure": {"cell": {"a": 3.854, "c": 11.607}, "sites": [["Y", "4e", 0, 0, 0.3488], ["Cu", "2a", 0, 0, 0], ["O", "4c", 0, 0.5, 0], ["O", "4d", 0, 0.5, 0.25]], "relaxed_in": "r²SCAN+U (U = 3 eV on Cu)", "starting_structure": "a calculated one from the Open Quantum Materials Database"}, "values": {"mean_charges_e": {"Y": 2.22, "Cu": 1.06, "O": -1.37}, "charges_of_unlike_sites_e": {"O1": -1.32, "O2": -1.43}, "mean_basin_volumes_Å3": {"Y": 12.2, "Cu": 11.2, "O": 12.6}}, "ground_state": {"method": "r²SCAN+U", "program": "our DFT code", "energy_above_hull_meV_per_atom": 37, "magnetic_order": "antiferromagnetic"}, "notes_on_the_results": {"notes": ["The remaining notes are on the crystal's structure and ground state.", "Another structure of this formula, one from the Materials Project in space group Cmce, lies 14 meV per atom below the crystal."]}, "run_times": {"this_property": ["Our DFT code, r²SCAN+U single point with Bader charges (14 atoms, 256 k-points, spin-polarised): 16 s on 16 vCPUs (AMD EPYC)."]}}